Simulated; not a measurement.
{"formula": "C31H16BF13N2", "space_group": "P1", "property": "relaxed structure and formation energy", "method": {"name": "r²SCAN+rVV10", "program": "dft", "known_error": "On molecular and organic crystals with hydrogen in our tests, none with a Hubbard U, it put 14 formation energies 0.1 eV per atom below their measured enthalpies, and made volumes 5% too small, on average. Its competing phases and elements may have used any of our builds. Put on one zero, their energies agreed within 0.13 meV per atom in nine of ten, but about one magnetic run in fifty ended in another state."}, "notes": ["The hull is built from a list of measured and predicted phases of these elements, in the same method. Most of those were relaxed by a learned potential and then loosely by DFT, which in a few left the potential's cell as it was.", "The formation energy leaves out zero-point energy, which matters with so much hydrogen.", "The cohesive energy is relative to free atoms, and not to free molecules.", "An organic compound can lie far above the hull and still keep, since its bonds change only over high barriers.", "The groups are judged by their atoms' distances, and leave out bonds to metals.", "A label such as C1 counts that element's sites, in the structure's order.", "The formation energy is relative to graphite, H₂ molecules, α-rhombohedral B, N₂ molecules and F₂ molecules.", "Our list of phases has no other structure of this formula, so none was compared."], "caution": "Some of these results are doubtful; see the notes after them.", "structure": {"cell": {"a": 7.189, "b": 9.824, "c": 9.965, "alpha": 92.05, "beta": 100.52, "gamma": 109.82}, "sites": [["C", "1a", 0, 0, 0], ["C", "1a", 0.0101, 0.9021, 0.7983], ["C", "1a", 0.0367, 0.5251, 1.0026], ["C", "1a", 0.0635, 0.0871, 0.1326], ["C", "1a", 0.0894, 0.4132, 0.9502], ["C", "1a", 0.0977, 0.8889, 0.6868], ["C", "1a", 0.1787, 0.2625, 0.3807], ["C", "1a", 0.1985, 0.6495, 0.0929], ["C", "1a", 0.237, 0.3541, 0.515], ["C", "1a", 0.2496, 0.1091, 0.2195], ["C", "1a", 0.2936, 0.9793, 0.6813], ["C", "1a", 0.3065, 0.1959, 0.3431], ["C", "1a", 0.3703, 0.8763, 0.4583], ["C", "1a", 0.4186, 0.9759, 0.586], ["C", "1a", 0.5864, 0.1603, 0.755], ["C", "1a", 0.6011, 0.0882, 0.635], ["C", "1a", 0.6284, 0.7297, 0.7247], ["C", "1a", 0.692, 0.4043, 0.8867], ["C", "1a", 0.7405, 0.2881, 0.8374], ["C", "1a", 0.7451, 0.5658, 0.3512], ["C", "1a", 0.7844, 0.7124, 0.336], ["C", "1a", 0.8025, 0.9056, 0.9408], ["C", "1a", 0.806, 0.841, 0.8162], ["C", "1a", 0.8207, 0.5253, 0.4756], ["C", "1a", 0.8389, 0.5221, 0.9695], ["C", "1a", 0.8973, 0.8156, 0.4457], ["C", "1a", 0.9424, 0.2962, 0.8669], ["C", "1a", 0.937, 0.6307, 0.5825], ["C", "1a", 0.9334, 0.1516, 0.1734], ["C", "1a", 0.9775, 0.7779, 0.5706], ["C", "1a", 0.9916, 0.2401, 0.2959], ["H", "1a", 0.2435, 0.4154, 0.9765], ["H", "1a", 0.2584, 0.8953, 0.3787], ["H", "1a", 0.3105, 0.7617, 0.4753], ["H", "1a", 0.3498, 0.0581, 0.1901], ["H", "1a", 0.4499, 0.2116, 0.4103], ["H", "1a", 0.5063, 0.8945, 0.4167], ["H", "1a", 0.4905, 0.7234, 0.7595], ["H", "1a", 0.5385, 0.4019, 0.8595], ["H", "1a", 0.6111, 0.7537, 0.6181], ["H", "1a", 0.641, 0.622, 0.7259], ["H", "1a", 0.6726, 0.8866, 0.9869], ["H", "1a", 0.7308, 0.1198, 0.5873], ["H", "1a", 0.7887, 0.1351, 0.1072], ["H", "1a", 0.8, 0.6115, 1.0072], ["H", "1a", 0.8915, 0.2914, 0.3251], ["H", "1a", 0.9826, 0.2081, 0.8276], ["B", "1a", 0.3492, 0.0942, 0.9286], ["N", "1a", 0.1241, 0.9981, 0.9133], ["N", "1a", 0.4011, 0.0938, 0.7834], ["F", "1a", 0.12, 0.292, 0.6039], ["F", "1a", 0.1304, 0.7533, 0.1328], ["F", "1a", 0.2192, 0.4861, 0.5008], ["F", "1a", 0.282, 0.6064, 0.2093], ["F", "1a", 0.3514, 0.7146, 0.0296], ["F", "1a", 0.3783, 0.2323, 0.985], ["F", "1a", 0.4295, 0.3795, 0.5787], ["F", "1a", 0.4728, 0.0338, 0.0124], ["F", "1a", 0.6374, 0.4655, 0.2475], ["F", "1a", 0.7149, 0.7529, 0.2171], ["F", "1a", 0.7837, 0.3853, 0.4921], ["F", "1a", 0.9276, 0.9551, 0.4297], ["F", "1a", 1.0117, 0.588, 0.6989]], "relaxed_in": "r²SCAN+rVV10", "before_relaxation": {"source": "a measured one from the Crystallography Open Database", "space_group": "P1", "cell": {"a": 7.334, "b": 9.972, "c": 10.128, "alpha": 93.27, "beta": 99.21, "gamma": 110.52}, "sites": [["C", "1a", 0, 0, 0], ["C", "1a", 0.002, 0.9027, 0.7953], ["C", "1a", 0.0282, 0.5152, 0.9954], ["C", "1a", 0.0595, 0.0858, 0.1353], ["C", "1a", 0.0703, 0.4016, 0.9443], ["C", "1a", 0.0878, 0.8888, 0.6886], ["C", "1a", 0.162, 0.258, 0.3784], ["C", "1a", 0.1891, 0.6388, 0.0816], ["C", "1a", 0.2227, 0.3493, 0.5069], ["C", "1a", 0.2387, 0.1048, 0.2173], ["C", "1a", 0.2835, 0.9754, 0.6801], ["C", "1a", 0.2943, 0.1916, 0.3387], ["C", "1a", 0.3529, 0.8747, 0.4554], ["C", "1a", 0.4064, 0.9743, 0.5841], ["C", "1a", 0.5726, 0.1535, 0.7539], ["C", "1a", 0.5846, 0.0832, 0.632], ["C", "1a", 0.6224, 0.7272, 0.7302], ["C", "1a", 0.6869, 0.3965, 0.8822], ["C", "1a", 0.7311, 0.2804, 0.8357], ["C", "1a", 0.7369, 0.5754, 0.352], ["C", "1a", 0.7718, 0.7215, 0.3423], ["C", "1a", 0.8006, 0.9015, 0.9445], ["C", "1a", 0.8047, 0.8413, 0.8191], ["C", "1a", 0.8112, 0.5311, 0.4669], ["C", "1a", 0.8411, 0.516, 0.9632], ["C", "1a", 0.8849, 0.8222, 0.4542], ["C", "1a", 0.9194, 0.2858, 0.8571], ["C", "1a", 0.9299, 0.6372, 0.5758], ["C", "1a", 0.9328, 0.1517, 0.172], ["C", "1a", 0.9665, 0.7823, 0.5719], ["C", "1a", 0.9877, 0.2391, 0.2947], ["H", "1a", 0.1977, 0.4004, 0.9667], ["H", "1a", 0.2423, 0.8847, 0.3976], ["H", "1a", 0.3179, 0.7769, 0.4753], ["H", "1a", 0.3207, 0.0595, 0.1909], ["H", "1a", 0.4156, 0.2073, 0.3944], ["H", "1a", 0.4643, 0.8988, 0.4108], ["H", "1a", 0.5108, 0.7085, 0.7742], ["H", "1a", 0.5586, 0.3962, 0.8608], ["H", "1a", 0.594, 0.7614, 0.6454], ["H", "1a", 0.6475, 0.6399, 0.7149], ["H", "1a", 0.6907, 0.8823, 0.9853], ["H", "1a", 0.6951, 0.1071, 0.5914], ["H", "1a", 0.813, 0.1374, 0.1152], ["H", "1a", 0.8141, 0.5953, 0.9943], ["H", "1a", 0.9052, 0.2847, 0.3197], ["H", "1a", 0.9506, 0.2137, 0.8148], ["B", "1a", 0.3399, 0.0923, 0.9253], ["N", "1a", 0.1161, 0.9988, 0.9108], ["N", "1a", 0.3924, 0.0866, 0.7824], ["F", "1a", 0.107, 0.2933, 0.5906], ["F", "1a", 0.1263, 0.745, 0.121], ["F", "1a", 0.2184, 0.483, 0.4933], ["F", "1a", 0.2554, 0.6007, 0.1974], ["F", "1a", 0.3397, 0.6955, 0.024], ["F", "1a", 0.3721, 0.2284, 0.979], ["F", "1a", 0.4076, 0.3738, 0.5739], ["F", "1a", 0.458, 0.0336, 0.013], ["F", "1a", 0.6293, 0.4806, 0.2474], ["F", "1a", 0.7039, 0.7657, 0.2327], ["F", "1a", 0.7719, 0.3932, 0.4734], ["F", "1a", 0.9151, 0.9609, 0.4462], ["F", "1a", 0.9996, 0.5879, 0.6843]]}}, "values": {"formation_energy_eV_per_atom": -0.518, "energy_above_hull_meV_per_atom": 312, "cohesive_energy_eV_per_atom": 5.34, "band_gap_eV": 1.62, "gap_is_direct": true, "least_direct_gap_eV": 1.62, "density_g_per_cm3": 1.73, "volume_Å3_per_atom": 10.28, "magnetic_order": "none", "covalent_groups_of_non_metals_per_formula_unit": {"C31H16BF13N2": 1}, "dimensions_of_bonding": 0, "is_polar": true, "nearest_neighbours_Å": {"C–H": 1.08, "C–F": 1.33, "C–N": 1.35, "B–F": 1.38, "C–C": 1.38}, "neighbours": {"C1, C2, C11 and C15": "1 N at 1.35 to 1.39 Å and 2 C at 1.40 to 1.46 Å", "C3, C4, C6, C7, C14, C19, C23 and C30": "3 C at 1.38 to 1.49 Å", "C5, C10, C12, C16, C18, C22, C25, C27, C29 and C31": "1 H at 1.08 Å and 2 C at 1.38 to 1.41 Å (C–C–C 108 to 121°)", "C8 and C9": "3 F at 1.35 to 1.36 Å and 1 C at 1.49 Å", "C13 and C17": "3 H at 1.09 Å and 1 C at 1.49 Å", "C20, C21, C24, C26 and C28": "1 F at 1.33 Å and 2 C at 1.38 to 1.39 Å", "H1, H2, H3, H4, H5, H6, H7, H8, H9, H10, H11, H12, H13, H14, H15 and H16": "1 C at 1.08 to 1.09 Å", "B": "2 F at 1.38 and 1.40 Å (110° apart) and 2 N at 1.55 and 1.56 Å", "N1 and N2": "2 C at 1.35 to 1.39 Å (108° apart) and 1 B at 1.55 to 1.56 Å", "F1, F2, F3, F4, F5, F7, F9, F10, F11, F12 and F13": "1 C at 1.33 to 1.36 Å", "F6 and F8": "1 B at 1.38 to 1.40 Å"}, "lowest_mixture_of_other_formulas": [{"formula": "C", "share_of_atoms": 0.492}, {"formula": "NH4(HF)3F", "space_group": "R3c", "share_of_atoms": 0.191, "formation_energy_eV_per_atom": -1.365, "structure_is_from": "the Materials Project"}, {"formula": "HF", "space_group": "Cmc2_1", "share_of_atoms": 0.159, "formation_energy_eV_per_atom": -1.678, "structure_is_from": "our own calculations"}, {"formula": "NH4BF4", "space_group": "Pnma", "share_of_atoms": 0.159, "formation_energy_eV_per_atom": -1.911, "structure_is_from": "the Materials Project"}], "energy_above_that_mixture_meV_per_atom": 312}, "measured": ["Measured at 150 K: a = 7.334 Å, b = 9.972 Å, c = 10.128 Å, α = 93.27°, β = 99.21° and γ = 110.52° (Lempke et al., Organic & biomolecular chemistry, 2015; COD 7154333). The relaxed volume is 4.8% smaller. In the measured cell, the relaxed fractional coordinates put every atom but H within 0.24 Å of its measured place, and every H within 0.33 Å. A measured place of H is often rough, above all where it was found with X-rays, which hardly see H and put it too near the atom that it is bonded to. One C atom's nearest C in the measured crystal lies at 1.45 Å, and in the relaxed one those two lie 1.49 Å apart. Either the calculation or the measurement may be at fault, since published coordinates are often much less sure than the cell."], "notes_on_the_results": {"notes": ["DFT reaches this structure both by itself and after a learned potential has taken the relaxation's first steps. No distortion of lower symmetry was looked for, except any that an order of spins or orbitals brings, so the crystal may be unstable against one.", "The strongest bonds, judged by their lengths, form separate C₃₁H₁₆BN₂F₁₃ groups, and the shortest contact between those is H–F at 2.16 Å. Between atoms other than H it is F–F at 2.82 Å.", "No moments survive from a start with parallel spins.", "The band gap is direct, at Γ.", "In our tests on crystals of molecules, so narrow a gap in r²SCAN+rVV10 was typically 25 to 40% narrower than HSE06's, which may itself be too narrow."]}, "run_times": {"relaxation_and_ground_state": ["The learned potential PET-MAD, first guess at the structure, which DFT may not use (63 atoms): 86 s on 4 vCPUs (AMD EPYC).", "r²SCAN+rVV10 single point, 2 runs (63 atoms, spin-polarised): 29 s (12 k-points) and 47 s (18 k-points) on 16 vCPUs (Intel Xeon).", "r²SCAN+rVV10 relaxation, 3 runs (63 atoms): from 27 s (72 k-points, 2 steps) to 59 s (12 k-points, 12 steps) on 16 vCPUs, summing to 2.4 min.", "r²SCAN+rVV10 single point with band energies, 2 runs (63 atoms, 18 k-points): 19 s (bands at 7 k-points) and 1.8 min (bands at 76 k-points) on 16 vCPUs (Intel Xeon).", "Together these used 97 vCPU-minutes."]}}